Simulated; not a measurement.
{"formula": "Pb3GeO5", "space_group": "P2_1", "property": "effective masses", "method": {"name": "r²SCAN without spin–orbit coupling or phonons, as the bare bands' conductivity masses, averaged over each edge's carriers at 300 K", "program": "The DFT code and BoltzTraP2 26.3.1", "known_error": "Without spin–orbit coupling, masses in compounds of Tl, Pb, Bi, Po or At can be far off, and in our tests on two lead chalcogenides were about four times the measured ones or more."}, "notes": ["A carrier's mass is the harmonic mean over directions.", "The distance to the next band is the least at one k-point, among the states within 0.1 eV of the edge.", "Spin–orbit coupling on its heavy atoms can change the masses markedly.", "Coordinates of k are in the reciprocal axes of the conventional cell.", "The remaining notes are on the crystal's structure and ground state.", "The gap in r²SCAN is typically 20 to 30% too narrow, by our tests.", "With spin–orbit coupling a gap in r²SCAN is usually too narrow, so it needn't be nearer the real one than the gap without."], "caution": "The crystal's structure or ground state is in some doubt; see the notes after the results.", "values": {"electron_mass_mₑ": 0.74, "electron_masses_by_direction_mₑ": {"along b": 0.4, "at 10° from [101]": 0.99, "at 8° from [10−1]": 1.8}, "electron_density_of_states_mass_mₑ": 1.0, "effective_density_of_conduction_states_at_300_K_per_cm3": 2.6e+19, "conduction_bottom_at": "zone-boundary point k = (0.5, 0, −0.5)", "distance_to_the_next_conduction_band_eV": 0.3, "hole_mass_mₑ": 1.8, "hole_masses_by_direction_mₑ": {"along c": 0.99, "along b": 1.8, "normal to the bc plane": 8.5}, "hole_density_of_states_mass_mₑ": 2.2, "effective_density_of_valence_states_at_300_K_per_cm3": 8.3e+19, "valence_top_at": "zone-boundary point k = (0, 0, 0.5)", "distance_to_the_next_valence_band_eV": 0.11}, "structure": {"cell": {"a": 5.314, "b": 10.552, "c": 5.543, "beta": 93.17}, "sites": [["Pb", "2a", 0.0058, 0, 0.019], ["Pb", "2a", 0.0146, 0.7332, 0.4953], ["Pb", "2a", 0.476, 0.2487, 0.0526], ["Ge", "2a", 0.4758, 0.0082, 0.5536], ["O", "2a", 0.1248, 0.6936, 0.8933], ["O", "2a", 0.2, 0.5434, 0.4029], ["O", "2a", 0.3332, 0.0691, 0.8109], ["O", "2a", 0.3296, 0.0904, 0.3058], ["O", "2a", 0.4265, 0.8446, 0.5323]], "relaxed_in": "r²SCAN", "starting_structure": "a measured one from the Crystallography Open Database"}, "ground_state": {"method": "r²SCAN", "program": "dft", "energy_above_hull_meV_per_atom": 0, "magnetic_order": "none"}, "notes_on_the_results": {"notes": ["The remaining notes are on the crystal's structure and ground state.", "Learned potentials relaxed some other structures of this formula and put them higher, and DFT didn't calculate them, so one may still be lower."]}, "run_times": {"this_property": ["r²SCAN single point with band energies, 6 runs (18 atoms, 36 k-points): from 15 s (bands at 62 k-points) to 46 s (bands at 281 k-points) on 16 vCPUs (AMD EPYC), summing to 3.0 min.", "r²SCAN single point with band energies (18 atoms, 36 k-points, bands at 1 k-point): 22 s on 4 vCPUs (AMD EPYC).", "BoltzTraP2, band interpolation and Boltzmann transport (18 atoms, 5 bands, 735 irreducible k-points): 29 s on 4 vCPUs (Intel Xeon).", "Together these used 51 vCPU-minutes."]}}